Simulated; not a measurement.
{"formula": "IrSb3", "space_group": "Im-3", "property": "an insulator's quasiparticle gap, as photoemission measures it", "method": {"name": "G₀W₀, starting from the crystal as relaxed in r²SCAN", "program": "dft", "settings": {"start": "HSE06"}, "as_run": ["G₀W₀ from HSE06, by the DFT code, on the structure that r²SCAN relaxed in the DFT code, with the screening's full dependence on frequency and without spin–orbit coupling or phonons."], "by_quantity": ["band gap, least direct gap: G₀W₀ from HSE06"], "in_general": "One step of many-body perturbation theory corrects a starting functional's band edges for screened exchange and correlation. Excitons, phonons and spin–orbit coupling, which usually lower absorption edges, are left out. Started from r²SCAN it averaged 0.1 eV above 24 simple solids' measured gaps, and started from HSE06 0.3, scattering by 0.2. Those tests extrapolated the basis, where this calculation takes the DFT code's correction for it, and their errors needn't hold where compact d or f levels form a band edge. The DFT code calculates the quasiparticle levels. Our own scripts extrapolate them in k-points, apply the DFT code's correction for the incomplete basis, interpolate the corrections onto the crystal's denser bands, and for heavy atoms may estimate spin–orbit coupling from its effect in r²SCAN."}, "notes": ["G₀W₀ from HSE06, by the DFT code, on the structure that r²SCAN relaxed in the DFT code, with the screening's full dependence on frequency and without spin–orbit coupling or phonons."], "caution": "Some of these results are doubtful; see the notes after them.", "structure": {"cell": {"a": 9.327}, "sites": [["Ir", "8c", 0.25, 0.25, 0.25], ["Sb", "24g", 0, 0.1534, 0.3397]], "relaxed_in": "r²SCAN", "starting_structure": "a measured one from the Crystallography Open Database"}, "values": {"band_gap_by_G₀W₀_from_HSE06_in_eV": 0.62, "least_direct_gap_by_G₀W₀_from_HSE06_in_eV": 0.62, "excess_of_the_least_direct_gap_over_the_band_gap_by_G₀W₀_from_HSE06_in_eV": 0}, "notes_on_the_results": {"notes": ["Band gap by G₀W₀: 0.62 eV, direct, at Γ.", "In HSE06, G₀W₀'s two edge states lie 0.68 eV apart. With bare exact exchange in place of HSE06's exchange and correlation they would lie 4.6 eV apart, so screening takes back 3.9 eV. The quasiparticles' weights Z are 0.80 at the top and 0.78 at the bottom.", "Convergence: 32 k-points, with the screening and the empty bands cut off at 100 eV, give an unconverged 1.03 eV between the final edge states. Extrapolating the mesh, from 16 and 32 points, changes that by +0.02 eV. The DFT code's own correction for the incomplete basis, taken from two further runs on that finer mesh, one without it and one with it and with the program's own choice of bands and screening cutoff, changes those states' separation by −0.42 eV. The numerical error is about ±0.25 eV, mostly from the basis. That error's share from the basis isn't measured for this crystal, but is taken as 40% of the correction, and at least 0.25 eV.", "The compact d levels of Ir converge very slowly with the basis in GW, so where they form a band edge, the gap rests on the DFT code's correction for that basis, and may be off by a few tenths of an eV. But its accuracy isn't established for Ir, where the error may be larger. Spin–orbit coupling changes r²SCAN's gap by under 0.02 eV."], "on_the_method": {"caveats": ["The compact d levels of Ir converge very slowly with the basis in GW, so where they form a band edge, the gap rests on the DFT code's correction for that basis, and may be off by a few tenths of an eV. But its accuracy isn't established for Ir, where the error may be larger.", "The numerical error is about ±0.25 eV, mostly from the basis. That error's share from the basis isn't measured for this crystal, but is taken as 40% of the correction, and at least 0.25 eV."], "uncertainty_of_the_calculation": {"band gap": "0.25 eV"}}}, "run_times": {"this_calculation": ["G₀W₀@HSE06 quasiparticle energies with their ground state (16 atoms, 16 k-points, 1,045 bands, 100 eV screening cutoff): 82 s on 16 vCPUs (Intel Xeon).", "G₀W₀@HSE06 quasiparticle energies with their ground state (16 atoms, 32 k-points, 1,045 bands, 100 eV screening cutoff): 54 s on 60 vCPUs (AMD EPYC).", "G₀W₀@HSE06 quasiparticle energies without the basis correction, with their ground state (16 atoms, 32 k-points, 1,045 bands, 100 eV screening cutoff): 2.5 min on 16 vCPUs (Intel Xeon).", "G₀W₀@HSE06 quasiparticle energies with the basis correction, with their ground state (16 atoms, 32 k-points, 659 bands, 100 eV screening cutoff): 2.0 min on 16 vCPUs (Intel Xeon).", "r²SCAN+SOC single point with band energies, 2 runs (16 atoms, 32 k-points): 20 s (with a search for the band edges over many further k-points) and 24 s (bands at 7 k-points) on 16 vCPUs.", "r²SCAN single point with band energies (16 atoms, 32 k-points, bands at 7 k-points): 15 s on 4 vCPUs (AMD EPYC).", "Together these used 2.7 vCPU-hours."]}}